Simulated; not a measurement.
{"formula": "InGa2CrSe6", "space_group": "C2/c", "property": "effective masses", "method": {"name": "r²SCAN without spin–orbit coupling or phonons, as the bare bands' conductivity masses, averaged over each edge's carriers at 300 K", "program": "The DFT code and BoltzTraP2 26.3.1", "known_error": "We have no test on magnets, whose masses depend strongly on the functional."}, "notes": ["A carrier's mass is the harmonic mean over directions.", "The distance to the next band is the least at one k-point, among the states within 0.1 eV of the edge.", "The masses are averaged over magnetic domains.", "Spin–orbit coupling on its heavy atoms can change the masses markedly.", "The moments are held in their order, which a real crystal may have lost at 300 K. Another order, even of nearly the same energy, can halve or double a heavy mass.", "The remaining notes are on the crystal's structure and ground state.", "r²SCAN can choose the wrong magnetic order, or give one to a crystal that really has none."], "caution": "Some of these results are doubtful; see the notes after them.", "values": {"electron_mass_mₑ": 1.4, "electron_masses_by_direction_mₑ": {"at 8° from a": 0.9, "along b": 1.1, "at 8° from the normal to the ab plane": 5.0}, "electron_density_of_states_mass_mₑ": 2.6, "effective_density_of_conduction_states_at_300_K_per_cm3": 1e+20, "distance_to_the_next_conduction_band_of_its_spin_eV": 0.19, "hole_mass_mₑ": 0.87, "hole_masses_by_direction_mₑ": {"at 7° from the normal to the bc plane": 0.35, "along b": 3.1, "at 7° from c": 4.1}, "hole_density_of_states_mass_mₑ": 2.7, "effective_density_of_valence_states_at_300_K_per_cm3": 1.1e+20, "distance_to_the_next_valence_band_of_its_spin_eV": 0.01}, "structure": {"cell": {"a": 12.573, "b": 11.543, "c": 6.694, "beta": 101.84}, "sites": [["In", "4e", 0, 0.2341, 0.25], ["Ga", "8f", 0.1889, 0.0941, 0.7965], ["Cr", "4e", 0, 0.5888, 0.25], ["Se", "8f", 0.109, 0.4206, 0.1172], ["Se", "8f", 0.1291, 0.2704, 0.6197], ["Se", "8f", 0.1313, 0.079, 0.1124]], "relaxed_in": "r²SCAN", "starting_structure": "a calculated one from the Alexandria database"}, "ground_state": {"method": "r²SCAN", "program": "dft", "energy_above_hull_meV_per_atom": 83, "magnetic_order": "antiferromagnetic"}, "notes_on_the_results": {"notes": ["The gap of these bands, 0.68 eV, is well under HSE06's, 1.18, but HSE06 can overstate the gaps of such compounds, so either may be the nearer.", "The magnetic cell is twice as large as the crystal's primitive cell. That folds the bands, so the next band can be the same one, brought from another wavevector.", "The remaining notes are on the crystal's structure and ground state.", "Without a U, the gap in r²SCAN of a compound with moments on an open d shell can be several times too narrow."]}, "run_times": {"this_property": ["r²SCAN single point with band energies, 9 runs (40 atoms, 48 k-points, spin-polarised): from 71 s (bands at 31 k-points) to 9.5 min (bands at 160 k-points) on 16 vCPUs, summing to 48 min.", "BoltzTraP2, band interpolation and Boltzmann transport (40 atoms, 20 bands, 770 irreducible k-points): 27 s on 4 vCPUs (Intel Xeon).", "Together these used 13 vCPU-hours."]}}